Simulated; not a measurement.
{"formula": "CoSe2", "space_group": "Pnnm", "property": "electric field gradients and quadrupole couplings", "method": {"name": "r²SCAN", "program": "dft", "known_error": "In our tests on 74 crystals, none a known magnet or with a U, 83 quadrupole couplings lay typically 10% from the measured ones, but small ones can be far off, and in four salts with nearly degenerate d orbitals Fe's Mössbauer splittings were mostly 1.6 to 3 times too large."}, "notes": ["The gradients are for atoms at rest. Vzz is the tensor's principal value of largest size. A coupling is the size of eQVzz/h, for the isotope's tabulated quadrupole moment Q (Stone, IAEA, INDC(NDS)-0833, 2021).", "The gradients are those of the magnetic state, whose order, uneven filling of the orbitals or slight distortion can give a site a gradient or an asymmetry that the structure's symmetry forbids. Where it makes a site's atoms differ, the largest is given. An NQR line leaves out the hyperfine field of that order, which would split it.", "The remaining notes are on the crystal's structure and ground state.", "Without a U, r²SCAN can turn an insulating sulfide or selenide with moments into a metal, as r²SCAN did GaV₄S₈ in our tests, though most such metals had no gap in HSE06 either.", "r²SCAN can give a metal moments that are too large, or that the real one lacks, and can choose the wrong order."], "caution": "Some of these results are doubtful; see the notes after them.", "structure": {"cell": {"a": 4.854, "b": 5.884, "c": 3.656}, "sites": [["Co", "2a", 0, 0, 0], ["Se", "4g", 0.2058, 0.375, 0]], "relaxed_in": "r²SCAN", "starting_structure": "a calculated one from the Materials Project"}, "values": {"sites": {"Co": {"Vzz_1e21_V_per_m2": 2.06, "asymmetry": 0.71, "Vzz_axis": "at 20° to its shortest bond (to Se)", "isotope": "59Co", "quadrupole_coupling_size_MHz": 21.0, "highest_NQR_line_MHz": 4.25}, "Se": {"Vzz_1e21_V_per_m2": 32.7, "asymmetry": 0.29}}}, "ground_state": {"method": "r²SCAN", "program": "dft", "energy_above_hull_meV_per_atom": 0, "magnetic_order": "ferromagnetic"}, "notes_on_the_results": {"notes": ["By Löwdin's projections, Co's d orbitals hold 7.84 electrons, and dxy + dx²−y² − (dxz + dyz)/2 − dz² is +0.05, with z along the axis of Vzz. These counts move charge from anions to cations, so they compare only between sites with like neighbours, and to about 0.03 electron. A positive imbalance makes Vzz more positive, but uneven p orbitals, which aren't counted, often outweigh it.", "At Se, a coarser mesh of k-points may change the gradient by up to a quarter, or by 0.04 × 10²¹ V/m² where it is small."]}, "run_times": {"this_property": ["r²SCAN single point with electric field gradients, 2 runs (6 atoms, spin-polarised): 25 s (1,782 k-points) and 2.2 min (3,600 k-points) on 16 vCPUs (AMD EPYC).", "r²SCAN single point (6 atoms, 840 k-points, spin-polarised): 2.6 min on 4 vCPUs (AMD EPYC).", "Together these used 52 vCPU-minutes."]}}